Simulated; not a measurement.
{"formula": "Ba3La3YSe8", "space_group": "R-3m", "property": "plasma frequency and Fermi velocity", "method": {"name": "r²SCAN+rVV10", "program": "The DFT code and BoltzTraP2 26.3.1", "known_error": "In our tests on 28 metals, its plasma frequencies missed the measured ones by 13% in the median and were mostly too high, most of all in the magnets Fe and FeSn, at 1.7 and 2.6 times the measured."}, "notes": ["BoltzTraP2 interpolated the bands from 344 irreducible k-points. The sums over the Fermi surface are at 300 K, without spin–orbit coupling. The plasma frequency is Drude's, unscreened. All electrons are taken to have one mean free path λ, which isn't calculated. Correlations that make electrons heavier are left out."], "values": {"plasma_frequency_eV": 2.75, "rms_fermi_velocity_1e5_m_per_s": 5.55, "resistivity_times_mean_free_path_1e-16_ohm_m2": 36.1, "lowest_plasma_frequency_eV": 2.74, "highest_plasma_frequency_eV": 2.77, "resistivity_times_mean_free_path_along_best_axis_1e-16_ohm_m2": 35.1, "resistivity_times_mean_free_path_along_worst_axis_1e-16_ohm_m2": 36.6}, "structure": {"cell": {"a": 8.695, "c": 22.524}, "sites": [["Ba", "9d", 0.5, 0, 0.5], ["La", "9e", 0.5, 0, 0], ["Y", "3a", 0, 0, 0], ["Se", "6c", 0, 0, 0.257], ["Se", "18h", 0.1604, 0.8396, 0.0724]], "relaxed_in": "r²SCAN+rVV10", "starting_structure": "a calculated one from the Alexandria database"}, "ground_state": {"method": "r²SCAN+rVV10", "program": "dft", "energy_above_hull_meV_per_atom": 48, "magnetic_order": "none"}, "notes_on_the_results": {"notes": ["The plasma frequency is 2.74 eV in the ab plane and 2.77 along c, with a root mean square of 2.75. On their own k-mesh, these sums have 0.31 states per eV and atom at the Fermi level.", "The resistivity times λ is 36.6 × 10⁻¹⁶ Ω m² in the ab plane and 35.1 along c, with a harmonic mean of 36.1.", "The remaining notes are on the crystal's structure and ground state.", "The ground state's Fermi level lies about 0.8 eV above a gap of about 1.9 eV, with 2 electrons between them for every 15 atoms."]}, "run_times": {"this_property": ["r²SCAN+rVV10 single point with band energies, 7 runs (15 atoms, 98 k-points): from 12 s (bands at 24 k-points) to 69 s (bands at 320 k-points) on 16 vCPUs (AMD EPYC), summing to 5.0 min.", "BoltzTraP2, band interpolation and Boltzmann transport, 4 runs (15 atoms, 4 bands): from 3 s (24 irreducible k-points) to 3 s (344 irreducible k-points) on 4 vCPUs (AMD EPYC), summing to 12 s.", "Together these used 81 vCPU-minutes."]}}